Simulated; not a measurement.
{"formula": "Sr2YGaTe5", "space_group": "Cmc2_1", "property": "band gap", "method": {"name": "HSE06, without phonons or spin–orbit coupling, but for the values that name the coupling", "program": "dft", "known_error": "In our tests on 150 semiconductors to which it gave 1 to 4 eV, HSE06 missed the measured gap by 0.3 eV on average, and was up to about 1 eV too narrow in ionic ones."}, "notes": ["The change that spin–orbit coupling makes to the gap is from HSE06 made self-consistent with it.", "In our tests on 16 gaps under 4 eV, HSE06 with the coupling was 0.2 eV narrower than measured on average, and it can be 1 eV narrower in an ionic crystal."], "structure": {"cell": {"a": 4.355, "b": 19.865, "c": 13.715}, "sites": [["Sr", "4a", 0, 0.1194, 0], ["Sr", "4a", 0, 0.1249, 0.3582], ["Y", "4a", 0, 0.2048, 0.6582], ["Ga", "4a", 0, 0.4404, 0.2521], ["Te", "4a", 0, 0.0438, 0.6399], ["Te", "4a", 0, 0.2937, 0.0055], ["Te", "4a", 0, 0.3134, 0.319], ["Te", "4a", 0, 0.3555, 0.6774], ["Te", "4a", 0, 0.4981, 0.9167]], "relaxed_in": "r²SCAN+rVV10", "starting_structure": "a calculated one from the Alexandria database"}, "values": {"band_gap_eV": 1.24, "gap_type": "direct", "valence_top_at": "Γ", "conduction_bottom_at": "Γ", "least_direct_gap_eV": 1.24, "band_gap_with_spin_orbit_eV": 0.97, "least_direct_gap_with_spin_orbit_eV": 0.97}, "ground_state": {"method": "r²SCAN+rVV10", "program": "dft", "energy_above_hull_meV_per_atom": 9, "band_gap_eV": 0.86, "band_gap_with_spin_orbit_eV": 0.62, "magnetic_order": "none"}, "run_times": {"this_property": ["HSE06 single point with band energies (18 atoms, 24 k-points, bands at 4 k-points): 38 s on 32 vCPUs (AMD EPYC).", "HSE06 single point (18 atoms, 10 k-points): 23 s on 16 vCPUs (AMD EPYC).", "HSE06+SOC single point (18 atoms, 10 k-points): 97 s on 32 vCPUs (AMD EPYC).", "Together these used 78 vCPU-minutes."]}}